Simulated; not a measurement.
{"formula": "BaNiF4", "space_group": "Cmc2_1", "property": "the electronic and static permittivities, Born charges and optical vibrations at Γ", "method": {"name": "the dielectric response, starting from the crystal as relaxed in PBEsol", "program": "our DFT code", "run_in": "PBEsol", "as_run": ["Our DFT code calculated the response to a field and the vibrations at Γ by perturbation theory in PBEsol, for the relaxed crystal, in its magnetic order and averaged over that order's domains."], "by_quantity": ["birefringence: PBEsol, of the electrons alone, at long wavelengths; in size", "refractive index: PBEsol, of the electrons alone, at long wavelengths"], "in_general": "Perturbation theory gives the electronic permittivity and, except in most magnets, the Born charges. Where it can't take the ground state's functional, another stands in. Harmonic vibrations give the ions' part. Against measurements, r²SCAN's electronic permittivity was typically 5% off (HSE06's 2%), at worst 31% high or 66% low, and the top frequency 3%. Across 120 crystals, r²SCAN's static permittivity was typically 4% off below 20, and 21% above. Our DFT code gives the electrons' response and force constants. A repeat uses VASP. Our own scripts take slopes where runs give only forces or Berry phases, impose symmetry and sum rules, find the modes, and apply Gonze and Lee's formulas.", "caveats": ["In our tests r²SCAN's ε∞ was 7% above measurement in GaAs, but 29% in Cu₂O, whose band edge has d states."]}, "notes": ["Our DFT code calculated the response to a field and the vibrations at Γ by perturbation theory in PBEsol, for the relaxed crystal, in its magnetic order and averaged over that order's domains."], "caution": "Some of these results are doubtful; see the notes after them.", "values": {"electronic_permittivity": 3.32, "static_permittivity": 12.4, "refractive_index": 1.821, "birefringence": 0.281, "lowest_optical_vibration_at_Γ_in_cm⁻¹": 46, "highest_vibration_at_Γ_without_the_longitudinal_shift_in_cm⁻¹": 480, "highest_vibration_at_Γ_with_the_longitudinal_shift_in_cm⁻¹": 499}, "structure": {"cell": {"a": 4.126, "b": 14.399, "c": 5.746}, "sites": [["Ba", "4a", 0, 0.145, 0], ["Ni", "4a", 0, 0.4119, 0.0405], ["F", "4a", 0, 0.0817, 0.5435], ["F", "4a", 0, 0.3012, 0.2391], ["F", "4a", 0, 0.3327, 0.7663], ["F", "4a", 0, 0.4748, 0.3513]], "relaxed_in": "PBEsol", "starting_structure": "a measured one from the Crystallography Open Database"}, "notes_on_the_results": {"notes": ["Electronic permittivity ε∞, with the ions held: 3.90 along a, 2.87 along b and 3.19 along c, with a mean of 3.32. Well below the gap and above the vibrations, the mean gives a refractive index of 1.821, and the birefringence is 0.281. In PBEsol, whose gaps are usually too narrow, the least direct gap is only 1.40 eV, so the index and the figures that follow from it may be too large. In our tests r²SCAN's ε∞ was 7% above measurement in GaAs, but 29% in Cu₂O, whose band edge has d states.", "Born charges in e, as means over directions: Ba +2.75 (principal values +2.40, +2.93 and +2.94), Ni +2.06, F1 −1.19 (principal values −1.94, −0.97 and −0.66), F2 −1.29 (principal values −1.59, −1.21 and −1.08), F3 −1.27 (principal values −1.62, −1.21 and −0.99), F4 −1.05 (principal values −1.46, −0.86 and −0.84). For a shift and a field along c they are +2.79, +2.13, −0.95, −1.22, −1.50 and −1.25.", "Static permittivity, with the ions free and the cell held: 9.57 along a, 18.3 along b and 9.17 along c, with a mean of 12.4. Of the 9.04 that the ions add to the mean, 3.97 comes from the vibration at 46 cm⁻¹ (kinetic energy 59% Ba, 31% F and 10% Ni) and 0.90 from that at 233 cm⁻¹ (71% F and 27% Ni). The polar vibrations' mean frequency, weighted by what each adds and taken over inverse squares, is 65 cm⁻¹.", "Optical vibrations at Γ, without the longitudinal shift, run from 46 to 480 cm⁻¹, and number 33. The lowest one's kinetic energy is 59% Ba, 31% F and 10% Ni, and the highest one's 91% F. With the field that a long polar wave brings, the highest frequency in any direction is 499 cm⁻¹, and that vibration's kinetic energy is 73% F and 26% Ni."], "on_the_method": {"caveats": ["In PBEsol, whose gaps are usually too narrow, the least direct gap is only 1.40 eV, so the index and the figures that follow from it may be too large."]}}, "run_times": {"this_calculation": ["Our DFT code, PBEsol DFPT Γ-point phonons, permittivity and Born charges with their ground state (24 atoms, 72 k-points, 288-point k-mesh for the field's response in a reduced basis, spin-polarised): 65 min on 16 vCPUs (Intel Xeon)."]}}